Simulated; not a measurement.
{"material": "Pb(001) on Ti₅Si₃(10−10) (Mn₅Si₃ structure)", "family": "metal films on silicides and a germanide", "design": {"metal": "Pb(001)", "substrate": "Ti5Si3(10-10)"}, "interface": "Pb(001) on Ti₅Si₃(10−10) (Mn₅Si₃ structure)", "metal_structure": "fcc", "model": "A clean film on a clean face, at 0 K. It is strained to a common cell with at least six of its atoms to a layer, and never to a smaller one or a multiple of that, even where the two lattices match, so it usually meets the face at many different sites. The work of adhesion is the work to part them, or twice the metal's surface energy if that is less. The contact angle follows from it by the Young–Dupré equation.", "method": "r²SCAN+rVV10 with PAW at 450 eV, in the DFT code. The learned potential PET-MAD searched for the face's reconstruction and the film's placing, and DFT relaxed the lowest that it found, with the ceramic's lower half held and the film's outer layers rigid. There is no dipole correction. Each material's crystal and surface energy, and an insulator's band edges, were calculated once beforehand, and aren't among this design's timed runs.", "check_against_measurements": {"summary": "No measurement of wetting was found for these crystals, so the values are unchecked. On insulating oxides and halides, the same method's changes were 0.73 J/m² off, against 0.84 for predicting none.", "properties": {}}, "work_of_adhesion_J_per_m2": 0.93, "work_to_part_J_per_m2": 1.53, "work_to_part_before_sides_relax_J_per_m2": 1.76, "work_to_part_by_PET_MAD_J_per_m2": 1.23, "given_back_as_sides_relax_J_per_m2": {"film": 0.2, "ceramic": 0.02}, "contact_angle_degrees": 0, "metal_surface_energy_J_per_m2": 0.47, "ceramic_surface_energy_mean_of_both_faces_J_per_m2": 2.5, "first_layer_above_highest_ceramic_atom_angstrom": 2.14, "first_layer_to_nearest_ceramic_atom": {"Pb–Si": {"least_angstrom": 2.8, "mean_angstrom": 2.94, "film_atoms": 6, "film_atoms_near_the_least": 6, "near_means_within_angstrom": 0.35}, "Pb–Ti": {"least_angstrom": 2.86, "mean_angstrom": 3.01, "film_atoms": 6, "film_atoms_near_the_least": 4, "near_means_within_angstrom": 0.35}}, "in_the_top_angstrom_of_a_cell_of_the_bare_face": "2 Si and 4 Ti", "area_angstrom2": 75.8, "film_principal_strains": [0.0295, 0.0001], "angle_as_laid_between_film_shortest_in_plane_bond_and_face_shortest_repeat_degrees": 44.2, "k_mesh": [5, 2, 1], "crystals": ["Ti₅Si₃ is indexed in P63/mcm, with a = 7.432 Å, c = 5.100 Å, as DFT relaxed it. It started from the Crystallography Open Database's entry 1541130, which PET-MAD relaxed first."], "structure_relaxed_by_PET_MAD": {"cell_angstrom": [[0.0, 5.1, 0.0], [-14.864, 0.0, 0.0], [0.0, 0.0, 32.243]], "elements": ["Si", "Si", "Si", "Si", "Ti", "Ti", "Ti", "Ti", "Ti", "Ti", "Ti", "Ti", "Si", "Si", "Ti", "Ti", "Ti", "Ti", "Si", "Si", "Ti", "Ti", "Ti", "Ti", "Ti", "Ti", "Ti", "Ti", "Si", "Si", "Si", "Si", "Si", "Si", "Si", "Si", "Ti", "Ti", "Ti", "Ti", "Ti", "Ti", "Ti", "Ti", "Si", "Si", "Ti", "Ti", "Ti", "Ti", "Si", "Si", "Ti", "Ti", "Ti", "Ti", "Ti", "Ti", "Ti", "Ti", "Si", "Si", "Si", "Si", "Pb", "Pb", "Pb", "Pb", "Pb", "Pb", "Pb", "Pb", "Pb", "Pb", "Pb", "Pb", "Pb", "Pb", "Pb", "Pb", "Pb", "Pb", "Pb", "Pb", "Pb", "Pb", "Pb", "Pb"], "positions_angstrom": [[-5.969, 1.273, 5.5], [-13.401, 1.273, 5.5], [-1.464, 3.825, 5.5], [-8.896, 3.825, 5.5], [-3.716, 5.099, 5.896], [-11.148, 5.099, 5.896], [-3.718, 2.549, 5.88], [-11.15, 2.549, 5.88], [-6.492, 3.821, 6.388], [-13.923, 3.821, 6.388], [-0.942, 1.277, 6.388], [-8.374, 1.277, 6.388], [-4.537, 3.82, 8.013], [-11.969, 3.82, 8.013], [-5.578, 1.273, 8.05], [-13.01, 1.273, 8.05], [-1.857, 3.827, 8.05], [-9.289, 3.827, 8.05], [-2.897, 1.278, 8.013], [-10.329, 1.278, 8.013], [-0.925, 1.276, 9.636], [-8.357, 1.276, 9.636], [-6.508, 3.825, 9.636], [-13.94, 3.825, 9.636], [-3.716, 5.1, 10.157], [-11.148, 5.1, 10.157], [-3.716, 2.55, 10.16], [-11.148, 2.55, 10.16], [-1.457, 3.825, 10.553], [-8.889, 3.825, 10.553], [-5.974, 1.275, 10.553], [-13.406, 1.275, 10.553], [-2.263, 1.269, 11.937], [-9.694, 1.286, 11.936], [-5.169, 3.838, 11.938], [-12.6, 3.82, 11.939], [-0.001, -0.011, 12.336], [-7.43, 0.018, 12.339], [0.004, 2.537, 12.336], [-7.432, 2.567, 12.338], [-2.785, 3.814, 12.866], [-10.214, 3.836, 12.866], [-4.645, 1.289, 12.865], [-12.074, 1.267, 12.863], [-0.806, 3.791, 14.49], [-8.24, 3.865, 14.497], [-1.896, 1.236, 14.464], [-9.33, 1.314, 14.46], [-5.532, 3.868, 14.461], [-12.958, 3.789, 14.466], [-6.62, 1.319, 14.495], [-14.047, 1.241, 14.491], [-4.701, 1.304, 16.188], [-12.145, 1.26, 16.199], [-2.706, 3.812, 16.202], [-10.15, 3.851, 16.204], [-0.02, 5.051, 16.627], [-7.392, 5.163, 16.638], [0.032, 2.502, 16.626], [-7.458, 2.613, 16.641], [-5.155, 3.829, 16.961], [-12.594, 3.831, 16.975], [-2.257, 1.289, 16.969], [-9.695, 1.276, 16.961], [-6.242, 2.006, 19.185], [-3.731, 5.095, 19.151], [-11.091, 2.55, 19.163], [-8.58, 4.57, 19.19], [-15.986, 3.229, 19.157], [-13.706, 5.789, 19.146], [-6.124, 4.994, 21.798], [-3.638, 2.56, 21.608], [-11.071, 5.112, 21.619], [-8.608, 2.455, 21.803], [-16.033, 5.235, 21.791], [-13.563, 2.693, 21.787], [-6.128, 2.585, 24.266], [-3.651, 5.136, 24.266], [-11.083, 2.585, 24.266], [-8.606, 5.136, 24.266], [-16.037, 2.585, 24.266], [-13.56, 5.136, 24.266], [-6.128, 5.136, 26.743], [-3.651, 2.585, 26.743], [-11.083, 5.136, 26.743], [-8.606, 2.585, 26.743], [-16.037, 5.136, 26.743], [-13.56, 2.585, 26.743]]}, "structure_relaxed_by_DFT": {"cell_angstrom": [[0.0, 5.1, 0.0], [-14.864, 0.0, 0.0], [0.0, 0.0, 32.243]], "elements": ["Si", "Si", "Si", "Si", "Ti", "Ti", "Ti", "Ti", "Ti", "Ti", "Ti", "Ti", "Si", "Si", "Ti", "Ti", "Ti", "Ti", "Si", "Si", "Ti", "Ti", "Ti", "Ti", "Ti", "Ti", "Ti", "Ti", "Si", "Si", "Si", "Si", "Si", "Si", "Si", "Si", "Ti", "Ti", "Ti", "Ti", "Ti", "Ti", "Ti", "Ti", "Si", "Si", "Ti", "Ti", "Ti", "Ti", "Si", "Si", "Ti", "Ti", "Ti", "Ti", "Ti", "Ti", "Ti", "Ti", "Si", "Si", "Si", "Si", "Pb", "Pb", "Pb", "Pb", "Pb", "Pb", "Pb", "Pb", "Pb", "Pb", "Pb", "Pb", "Pb", "Pb", "Pb", "Pb", "Pb", "Pb", "Pb", "Pb", "Pb", "Pb", "Pb", "Pb"], "positions_angstrom": [[-5.969, 1.273, 5.5], [-13.401, 1.273, 5.5], [-1.464, 3.825, 5.5], [-8.896, 3.825, 5.5], [-3.716, 5.099, 5.896], [-11.148, 5.099, 5.896], [-3.718, 2.549, 5.88], [-11.15, 2.549, 5.88], [-6.492, 3.821, 6.388], [-13.923, 3.821, 6.388], [-0.942, 1.277, 6.388], [-8.374, 1.277, 6.388], [-4.537, 3.82, 8.013], [-11.969, 3.82, 8.013], [-5.578, 1.273, 8.05], [-13.01, 1.273, 8.05], [-1.857, 3.827, 8.05], [-9.289, 3.827, 8.05], [-2.897, 1.278, 8.013], [-10.329, 1.278, 8.013], [-0.925, 1.276, 9.636], [-8.357, 1.276, 9.636], [-6.508, 3.825, 9.636], [-13.94, 3.825, 9.636], [-3.716, 5.1, 10.157], [-11.148, 5.1, 10.157], [-3.716, 2.55, 10.16], [-11.148, 2.55, 10.16], [-1.457, 3.825, 10.553], [-8.889, 3.825, 10.553], [-5.974, 1.275, 10.553], [-13.406, 1.275, 10.553], [-2.265, 1.262, 11.937], [-9.697, 1.287, 11.935], [-5.167, 3.84, 11.935], [-12.598, 3.813, 11.937], [0.001, -0.016, 12.326], [-7.433, 0.015, 12.328], [-0.001, 2.534, 12.327], [-7.43, 2.565, 12.326], [-2.785, 3.813, 12.861], [-10.215, 3.839, 12.861], [-4.648, 1.289, 12.861], [-12.078, 1.262, 12.861], [-0.795, 3.79, 14.477], [-8.224, 3.858, 14.479], [-1.874, 1.235, 14.446], [-9.304, 1.314, 14.44], [-5.558, 3.867, 14.442], [-12.988, 3.783, 14.448], [-6.638, 1.314, 14.48], [-14.068, 1.235, 14.476], [-4.683, 1.293, 16.099], [-12.127, 1.246, 16.109], [-2.738, 3.799, 16.106], [-10.182, 3.84, 16.093], [-0.027, 5.036, 16.62], [-7.398, 5.159, 16.622], [0.027, 2.486, 16.614], [-7.467, 2.608, 16.628], [-5.153, 3.815, 16.934], [-12.59, 3.822, 16.946], [-2.273, 1.278, 16.944], [-9.711, 1.257, 16.931], [-6.174, 2.062, 19.134], [-3.729, 5.081, 18.996], [-11.103, 2.54, 18.994], [-8.65, 4.629, 19.139], [-16.069, 3.092, 19.117], [-13.619, 5.66, 19.114], [-6.151, 5.062, 21.713], [-3.647, 2.563, 21.472], [-11.083, 5.119, 21.468], [-8.593, 2.526, 21.718], [-16.032, 5.168, 21.699], [-13.572, 2.633, 21.695], [-6.137, 2.579, 24.061], [-3.66, 5.13, 24.061], [-11.092, 2.579, 24.061], [-8.614, 5.13, 24.061], [-16.046, 2.579, 24.061], [-13.569, 5.13, 24.061], [-6.137, 5.13, 26.538], [-3.66, 2.579, 26.538], [-11.092, 5.13, 26.538], [-8.614, 2.579, 26.538], [-16.046, 5.13, 26.538], [-13.569, 2.579, 26.538]]}, "work_of_adhesion_is_capped": "The calculated work to part is larger than the metal's own work of cohesion, so the work of adhesion is the latter. The work to part is the interface's, and a margin of under about 0.1 J/m² doesn't settle which would break first.", "run_times": ["search of a film's placings with PET-MAD (88 atoms): 77 s on 16 vCPUs (AMD EPYC).", "r²SCAN+rVV10 relaxation of a slab, 5 runs (24 to 88 atoms): 24 to 282 s each on 16 vCPUs (AMD EPYC, Intel Xeon)."]}